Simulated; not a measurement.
{"formula": "Zr3NiPt2Zn3", "space_group": "P-62m", "property": "orbital make-up of the electronic states", "method": {"name": "r²SCAN, with Löwdin's projections of the states", "program": "our DFT code", "known_error": "In our tests on 61 crystals, our DFT code and VASP agreed within 0.05 eV on a centre and 1 point on a share nine times in ten, but another choice of orbitals often changes a share by 10 to 60% of itself, and typically moves a centre by 0.1 eV, or by 0.3 for an early metal's d and 0.7 for a metal's p."}, "notes": ["Our DFT code projects the states on free atoms' orbitals, made orthogonal by Löwdin's method, and our own script averages over energy, so counts and shares are approximate.", "A shell's centre is the mean energy of the middle 80% of its filled states, over all its element's atoms, and its marks are the means around their 10% and 90% points. Its count includes its share of the bonds, so a formally empty shell has one too.", "In our tests against measurement (in arXiv:1505.05245 and arXiv:2007.11150), r²SCAN put the d states of Zn and Cd 1.6 to 3.2 eV too high.", "Energies are from the Fermi level, and states are counted down to −12 eV, or −17 for Zr 4d and Zn 3d. A shell may have gaps between its marks, so its centre is a mean and needn't be a level. Weight in a distant band can pull a mark far out, and the centre too.", "Densities of states are of both spins, and are converged to about 5%, except beside narrow peaks and in dips. Those at the Fermi level are averaged over about 0.1 eV, so beside a steep edge they take in its tail.", "The rest of the states lies in shells that aren't named, such as most elements' outer s, or in no orbital, as between the atoms. Most metals' empty p shells aren't projected on, so their neighbours' counts and shares take in part of that weight.", "These states are calculated without spin–orbit coupling, which would split Pt 5d."], "values": {"filled_shells": {"Zr 4d": {"electrons_per_atom": 3.2, "centre_eV": -2.53, "lower_mark_eV": -5.7, "upper_mark_eV": -0.3}, "Ni 3d": {"electrons_per_atom": 9.0, "centre_eV": -1.85, "lower_mark_eV": -2.8, "upper_mark_eV": -1.0}, "Pt 5d": {"electrons_per_atom": 8.9, "centre_eV": -4.16, "lower_mark_eV": -5.5, "upper_mark_eV": -2.7}, "Zn 3d": {"electrons_per_atom": 9.9, "centre_eV": -7.22, "lower_mark_eV": -7.5, "upper_mark_eV": -6.8}}, "states_at_the_fermi_level_per_eV_per_atom": 0.6, "mean_states_per_eV_per_atom_in_ranges_from_the_fermi_level": {"−1.5 to 0 eV": 0.61, "−0.3 to 0 eV": 0.71, "0 to 0.3 eV": 0.61, "0 to 1.5 eV": 0.56}, "shares_at_the_fermi_level_percent": {"Zr 4d": 55, "Ni 3d": 8, "Pt 5d": 6, "Zn 3d": 1, "the rest": 30}, "states_at_the_fermi_level_per_eV_per_atom_of_its_element": {"Zr 4d": 0.99, "Ni 3d": 0.44, "Pt 5d": 0.16, "Zn 3d": 0.013}}, "structure": {"cell": {"a": 7.057, "c": 3.502}, "sites": [["Zr", "3f", 0.3969, 0, 0], ["Ni", "1a", 0, 0, 0], ["Pt", "2d", "1/3", "2/3", 0.5], ["Zn", "3g", 0.752, 0, 0.5]], "relaxed_in": "r²SCAN", "starting_structure": "a calculated one from the Open Quantum Materials Database"}, "ground_state": {"method": "r²SCAN", "program": "our DFT code", "energy_above_hull_meV_per_atom": 9, "magnetic_order": "none"}, "notes_on_the_results": {"notes": ["Within 1.5 eV of the Fermi level the density of states, per eV and atom and averaged over about 0.1 eV, is highest (0.89) at the lower end of that range. Within 1.5 eV of the Fermi level it is lowest (0.31) at +0.65 eV."]}, "run_times": {"this_property": ["Our DFT code, r²SCAN single point with density of states (9 atoms, 360 k-points, 2,299-point k-mesh for the density of states): 26 s on 16 vCPUs (AMD EPYC)."]}}